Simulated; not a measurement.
{"series": "dissociative adsorption, as the cover of the other sites changes (reaction: GeH₄(g) → GeH₃* + H*; crystal: Si; face: (001)-2×1 with rebonded SB steps; at two neighbouring rebonded atoms at a step's foot (bare Si and bare Si))", "what_changes": "the cover of the other sites", "about": "These values are gathered from the members' own records, and the series may have further members that aren't given here. A pair of members is compared in the methods that have both. The methods disagree on it if two put it in opposite orders, each by more than any stated margin, and it's otherwise too close to tell if one is within that margin. Signs are counted likewise. A percentage is null where the mean size is within the margin. Agreement between methods doesn't show that they're right.", "quantities": [{"quantity": "the barrier from the lowest earlier minimum on the surface to the saddle, in eV", "methods_and_checks": ["Plane-wave PAW DFT on slabs in the DFT code, with no zero-point terms. A learned potential proposed the structures, r²SCAN+rVV10 converged them, and any other method is a single point on those. This sort of step missed our check against measurements. Against 3 measured activation energies of hydrides' and HCl's sticking on Si(001) and Ge(001), with zero-point terms added and the lowest of our mechanisms for each, r²SCAN+rVV10 was off by 0.33 eV on average (98% of their mean size), and too low in each. On the same structures the error was 0.26 eV (77%) in HSE06-D3(BJ), 0.21 eV (62%) in rev-vdW-DF2, 0.19 eV (57%) in RPBE. An apparent activation energy of sticking is only a rough measure of the saddle's energy from the gas. RPBE has no dispersion term, so can put a state that dispersion binds, as it does a large adsorbed molecule, far too high. The methods' agreement is therefore also counted without it."], "members": [{"member": "H", "note": "Its own record lists a doubt.", "r²SCAN+rVV10": 0.15, "HSE06-D3(BJ)": 0.09, "rev-vdW-DF2": 0.09, "RPBE": 0.11}, {"member": "none", "note": "Its own record lists a doubt.", "r²SCAN+rVV10": 0.22, "HSE06-D3(BJ)": 0.31, "rev-vdW-DF2": 0.22, "RPBE": 0.08}], "agreement": {"margin": 0.03, "all methods but RPBE": {"on_each_member's_sign": {"agree": 2, "disagree": 0}, "on_each_pair's_order": {"agree": 1, "disagree": 0}}, "all methods": {"on_each_member's_sign": {"agree": 2, "disagree": 0}, "on_each_pair's_order": {"agree": 0, "disagree": 0, "too_close_to_tell": 1}}, "HSE06-D3(BJ) against r²SCAN+rVV10": {"on_each_member's_sign": {"agree": 2, "disagree": 0}, "on_each_pair's_order": {"agree": 1, "disagree": 0}, "mean_difference": 0.015, "mean_absolute_difference_as_percent_of_the_mean_size": 40.5, "mean_absolute_difference_in_changes_between_members_as_percent_of_their_mean_size": 214.3}, "rev-vdW-DF2 against r²SCAN+rVV10": {"on_each_member's_sign": {"agree": 2, "disagree": 0}, "on_each_pair's_order": {"agree": 1, "disagree": 0}, "mean_difference": -0.03, "mean_absolute_difference_as_percent_of_the_mean_size": 16.2, "mean_absolute_difference_in_changes_between_members_as_percent_of_their_mean_size": 85.7}, "RPBE against r²SCAN+rVV10": {"on_each_member's_sign": {"agree": 2, "disagree": 0}, "on_each_pair's_order": {"agree": 0, "disagree": 0, "too_close_to_tell": 1}, "mean_difference": -0.09, "mean_absolute_difference_as_percent_of_the_mean_size": 48.6, "mean_absolute_difference_in_changes_between_members_as_percent_of_their_mean_size": 142.9}}}, {"quantity": "the largest rise on the whole way from the reactants to the products, any desorption included, in eV", "methods_and_checks": ["Plane-wave PAW DFT on slabs in the DFT code, with no zero-point terms. A learned potential proposed the structures, r²SCAN+rVV10 converged them, and any other method is a single point on those. This sort of step missed our check against measurements. Against 3 measured activation energies of hydrides' and HCl's sticking on Si(001) and Ge(001), with zero-point terms added and the lowest of our mechanisms for each, r²SCAN+rVV10 was off by 0.33 eV on average (98% of their mean size), and too low in each. On the same structures the error was 0.26 eV (77%) in HSE06-D3(BJ), 0.21 eV (62%) in rev-vdW-DF2, 0.19 eV (57%) in RPBE. An apparent activation energy of sticking is only a rough measure of the saddle's energy from the gas. RPBE has no dispersion term, so can put a state that dispersion binds, as it does a large adsorbed molecule, far too high. The methods' agreement is therefore also counted without it."], "members": [{"member": "H", "note": "Its own record lists a doubt.", "r²SCAN+rVV10": 0.15, "HSE06-D3(BJ)": 0.09, "rev-vdW-DF2": 0.09, "RPBE": 0.17}, {"member": "none", "note": "Its own record lists a doubt.", "r²SCAN+rVV10": 0.22, "HSE06-D3(BJ)": 0.31, "rev-vdW-DF2": 0.22, "RPBE": 0.08}], "agreement": {"margin": 0.03, "all methods but RPBE": {"on_each_member's_sign": {"agree": 2, "disagree": 0}, "on_each_pair's_order": {"agree": 1, "disagree": 0}}, "all methods": {"on_each_member's_sign": {"agree": 2, "disagree": 0}, "on_each_pair's_order": {"agree": 0, "disagree": 1}}, "HSE06-D3(BJ) against r²SCAN+rVV10": {"on_each_member's_sign": {"agree": 2, "disagree": 0}, "on_each_pair's_order": {"agree": 1, "disagree": 0}, "mean_difference": 0.015, "mean_absolute_difference_as_percent_of_the_mean_size": 40.5, "mean_absolute_difference_in_changes_between_members_as_percent_of_their_mean_size": 214.3}, "rev-vdW-DF2 against r²SCAN+rVV10": {"on_each_member's_sign": {"agree": 2, "disagree": 0}, "on_each_pair's_order": {"agree": 1, "disagree": 0}, "mean_difference": -0.03, "mean_absolute_difference_as_percent_of_the_mean_size": 16.2, "mean_absolute_difference_in_changes_between_members_as_percent_of_their_mean_size": 85.7}, "RPBE against r²SCAN+rVV10": {"on_each_member's_sign": {"agree": 2, "disagree": 0}, "on_each_pair's_order": {"agree": 0, "disagree": 1}, "mean_difference": -0.06, "mean_absolute_difference_as_percent_of_the_mean_size": 43.2, "mean_absolute_difference_in_changes_between_members_as_percent_of_their_mean_size": 228.6}}}, {"quantity": "the saddle's energy from the gas, in eV", "methods_and_checks": ["Plane-wave PAW DFT on slabs in the DFT code, with no zero-point terms. A learned potential proposed the structures, r²SCAN+rVV10 converged them, and any other method is a single point on those. This sort of step missed our check against measurements. Against 3 measured activation energies of hydrides' and HCl's sticking on Si(001) and Ge(001), with zero-point terms added and the lowest of our mechanisms for each, r²SCAN+rVV10 was off by 0.33 eV on average (98% of their mean size), and too low in each. On the same structures the error was 0.26 eV (77%) in HSE06-D3(BJ), 0.21 eV (62%) in rev-vdW-DF2, 0.19 eV (57%) in RPBE. An apparent activation energy of sticking is only a rough measure of the saddle's energy from the gas. RPBE has no dispersion term, so can put a state that dispersion binds, as it does a large adsorbed molecule, far too high. The methods' agreement is therefore also counted without it."], "members": [{"member": "H", "note": "Its own record lists a doubt.", "r²SCAN+rVV10": -0.07, "HSE06-D3(BJ)": -0.24, "rev-vdW-DF2": -0.28, "RPBE": 0.17}, {"member": "none", "note": "Its own record lists a doubt.", "r²SCAN+rVV10": -0.32, "HSE06-D3(BJ)": -0.38, "rev-vdW-DF2": -0.28, "RPBE": 0.07}], "agreement": {"margin": 0.03, "all methods but RPBE": {"on_each_member's_sign": {"agree": 2, "disagree": 0}, "on_each_pair's_order": {"agree": 0, "disagree": 0, "too_close_to_tell": 1}}, "all methods": {"on_each_member's_sign": {"agree": 0, "disagree": 2}, "on_each_pair's_order": {"agree": 0, "disagree": 0, "too_close_to_tell": 1}}, "HSE06-D3(BJ) against r²SCAN+rVV10": {"on_each_member's_sign": {"agree": 2, "disagree": 0}, "on_each_pair's_order": {"agree": 1, "disagree": 0}, "mean_difference": -0.115, "mean_absolute_difference_as_percent_of_the_mean_size": 59.0, "mean_absolute_difference_in_changes_between_members_as_percent_of_their_mean_size": 44.0}, "rev-vdW-DF2 against r²SCAN+rVV10": {"on_each_member's_sign": {"agree": 2, "disagree": 0}, "on_each_pair's_order": {"agree": 0, "disagree": 0, "too_close_to_tell": 1}, "mean_difference": -0.085, "mean_absolute_difference_as_percent_of_the_mean_size": 64.1, "mean_absolute_difference_in_changes_between_members_as_percent_of_their_mean_size": 100.0}, "RPBE against r²SCAN+rVV10": {"on_each_member's_sign": {"agree": 0, "disagree": 2}, "on_each_pair's_order": {"agree": 1, "disagree": 0}, "mean_difference": 0.315, "mean_absolute_difference_as_percent_of_the_mean_size": 161.5, "mean_absolute_difference_in_changes_between_members_as_percent_of_their_mean_size": 60.0}}}, {"quantity": "the adsorption energy, in eV", "methods_and_checks": ["Plane-wave PAW DFT on slabs in the DFT code, with no zero-point terms. A learned potential proposed the structures, r²SCAN+rVV10 converged them, and any other method is a single point on those. This sort of step missed our check against measurements. Against 3 measured activation energies of hydrides' and HCl's sticking on Si(001) and Ge(001), with zero-point terms added and the lowest of our mechanisms for each, r²SCAN+rVV10 was off by 0.33 eV on average (98% of their mean size), and too low in each. On the same structures the error was 0.26 eV (77%) in HSE06-D3(BJ), 0.21 eV (62%) in rev-vdW-DF2, 0.19 eV (57%) in RPBE. An apparent activation energy of sticking is only a rough measure of the saddle's energy from the gas. RPBE has no dispersion term, so can put a state that dispersion binds, as it does a large adsorbed molecule, far too high. The methods' agreement is therefore also counted without it."], "members": [{"member": "H", "note": "Its own record lists a doubt.", "r²SCAN+rVV10": -0.22, "HSE06-D3(BJ)": -0.33, "rev-vdW-DF2": -0.24, "RPBE": 0.12}, {"member": "none", "note": "Its own record lists a doubt.", "r²SCAN+rVV10": -0.55, "HSE06-D3(BJ)": -0.69, "rev-vdW-DF2": -0.5, "RPBE": -0.02}], "agreement": {"margin": 0.03, "all methods but RPBE": {"on_each_member's_sign": {"agree": 2, "disagree": 0}, "on_each_pair's_order": {"agree": 1, "disagree": 0}}, "all methods": {"on_each_member's_sign": {"agree": 0, "disagree": 1, "too_close_to_tell": 1}, "on_each_pair's_order": {"agree": 1, "disagree": 0}}, "HSE06-D3(BJ) against r²SCAN+rVV10": {"on_each_member's_sign": {"agree": 2, "disagree": 0}, "on_each_pair's_order": {"agree": 1, "disagree": 0}, "mean_difference": -0.125, "mean_absolute_difference_as_percent_of_the_mean_size": 32.5, "mean_absolute_difference_in_changes_between_members_as_percent_of_their_mean_size": 9.1}, "rev-vdW-DF2 against r²SCAN+rVV10": {"on_each_member's_sign": {"agree": 2, "disagree": 0}, "on_each_pair's_order": {"agree": 1, "disagree": 0}, "mean_difference": 0.015, "mean_absolute_difference_as_percent_of_the_mean_size": 9.1, "mean_absolute_difference_in_changes_between_members_as_percent_of_their_mean_size": 21.2}, "RPBE against r²SCAN+rVV10": {"on_each_member's_sign": {"agree": 0, "disagree": 1, "too_close_to_tell": 1}, "on_each_pair's_order": {"agree": 1, "disagree": 0}, "mean_difference": 0.435, "mean_absolute_difference_as_percent_of_the_mean_size": 113.0, "mean_absolute_difference_in_changes_between_members_as_percent_of_their_mean_size": 57.6}}}, {"quantity": "the reaction energy, in eV", "methods_and_checks": ["Plane-wave PAW DFT on slabs in the DFT code, with no zero-point terms. A learned potential proposed the structures, r²SCAN+rVV10 converged them, and any other method is a single point on those. This sort of step missed our check against measurements. Against 3 measured activation energies of hydrides' and HCl's sticking on Si(001) and Ge(001), with zero-point terms added and the lowest of our mechanisms for each, r²SCAN+rVV10 was off by 0.33 eV on average (98% of their mean size), and too low in each. On the same structures the error was 0.26 eV (77%) in HSE06-D3(BJ), 0.21 eV (62%) in rev-vdW-DF2, 0.19 eV (57%) in RPBE. An apparent activation energy of sticking is only a rough measure of the saddle's energy from the gas. RPBE has no dispersion term, so can put a state that dispersion binds, as it does a large adsorbed molecule, far too high. The methods' agreement is therefore also counted without it."], "members": [{"member": "H", "note": "Its own record lists a doubt.", "r²SCAN+rVV10": -2.62, "HSE06-D3(BJ)": -2.75, "rev-vdW-DF2": -2.6, "RPBE": -2.21}, {"member": "none", "note": "Its own record lists a doubt.", "r²SCAN+rVV10": -2.57, "HSE06-D3(BJ)": -2.63, "rev-vdW-DF2": -2.28, "RPBE": -1.91}], "agreement": {"margin": 0.03, "all methods but RPBE": {"on_each_member's_sign": {"agree": 2, "disagree": 0}, "on_each_pair's_order": {"agree": 1, "disagree": 0}}, "all methods": {"on_each_member's_sign": {"agree": 2, "disagree": 0}, "on_each_pair's_order": {"agree": 1, "disagree": 0}}, "HSE06-D3(BJ) against r²SCAN+rVV10": {"on_each_member's_sign": {"agree": 2, "disagree": 0}, "on_each_pair's_order": {"agree": 1, "disagree": 0}, "mean_difference": -0.095, "mean_absolute_difference_as_percent_of_the_mean_size": 3.7, "mean_absolute_difference_in_changes_between_members_as_percent_of_their_mean_size": 140.0}, "rev-vdW-DF2 against r²SCAN+rVV10": {"on_each_member's_sign": {"agree": 2, "disagree": 0}, "on_each_pair's_order": {"agree": 1, "disagree": 0}, "mean_difference": 0.155, "mean_absolute_difference_as_percent_of_the_mean_size": 6.0, "mean_absolute_difference_in_changes_between_members_as_percent_of_their_mean_size": 540.0}, "RPBE against r²SCAN+rVV10": {"on_each_member's_sign": {"agree": 2, "disagree": 0}, "on_each_pair's_order": {"agree": 1, "disagree": 0}, "mean_difference": 0.535, "mean_absolute_difference_as_percent_of_the_mean_size": 20.6, "mean_absolute_difference_in_changes_between_members_as_percent_of_their_mean_size": 500.0}}}]}